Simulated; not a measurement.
{"formula": "Dy2O3", "space_group": "R-3c", "property": "band gap", "method": {"name": "HSE06, without phonons or spin–orbit coupling", "program": "our DFT code", "known_error": "In our tests on crystals other than halides to which it gave 4 to 6 eV, HSE06 missed 14 measured band gaps by 0.4 eV on average, nearly always too narrow, and 28 edges of absorption by as much, either way."}, "notes": ["HSE06's band edges were sought on its k-mesh, at points where the ground state's bands lie at or near their edges, and where its own levels pointed to a narrower gap. So a place that symmetry doesn't fix is usually taken from those bands, and is only rough.", "Real 4f levels can lie within the gap, and absorb light below it.", "Coordinates of k are in the reciprocal axes of the conventional cell.", "The remaining notes are on the crystal's structure and ground state.", "Dy is calculated as trivalent, with its 4f electrons held in the core, so their moment and levels are left out. Its PAW file is pslibrary's, regenerated with an added f projector that was set by agreement with VASP."], "caution": "The crystal's structure or ground state is in some doubt; see the notes after the results.", "values": {"band_gap_eV": 5.81, "gap_type": "indirect", "valence_top_at": "near k = (0, 0.55, 0.52)", "conduction_bottom_at": "Γ", "least_direct_gap_eV": 6.01, "least_direct_gap_at": "Γ"}, "measured": ["Measured on Dy2O3 (Ia-3): band gap 4.8 eV.", "Measured on Dy2O3 (Ia-3): band gap 5.0 eV.", "Measured on Dy2O3 (Ia-3): band gap 4.9 eV (optical edge)."], "structure": {"cell": {"a": 5.78, "c": 15.031}, "sites": [["Dy", "12c", 0, 0, 0.1415], ["O", "18e", 0.2919, 0, 0.25]], "relaxed_in": "r²SCAN", "starting_structure": "a calculated one from the Open Quantum Materials Database"}, "ground_state": {"method": "r²SCAN", "program": "our DFT code", "energy_above_hull_meV_per_atom": 50, "band_gap_eV": 4.83, "magnetic_order_without_4f_moments": "none"}, "notes_on_the_results": {"notes": ["The remaining notes are on the crystal's structure and ground state.", "The crystal lies 50 meV per atom above another structure of this formula, one from the Materials Project in space group Ia-3."]}, "run_times": {"this_property": ["Our DFT code, HSE06 single point with band energies (10 atoms, 50 k-points, bands at 6 k-points): 72 s on 16 vCPUs (AMD EPYC)."]}}